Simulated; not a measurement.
{"material": "amorphous SiO₂/largely crystalline HfO₂ with an oxide layer of 75% Sc and 25% Ge", "family": "dipole layers between amorphous silica and largely crystalline hafnia", "design": {"dopant": "Ge", "codopant": "Sc", "share": 75}, "added_cations_1e14_per_cm2": {"Ge": 1.81, "Sc": 5.44}, "method": "Learned potentials made this structure. NEP89 quenched the two films, and PET-MAD relaxed them, and then, with every mass set to 25 u, melted the middle of the stack at 5000 K, held it at 3200 K for 4.5 ps, cooled it to 1400 K in 9 ps and then to 100 K, and relaxed it. r²SCAN at 500 eV (PAW, Γ point, dipole correction) then relaxed it for up to 12 steps, towards 0.12 eV/Å. Atoms tagged 0 stayed where the potentials put them, and those tagged 2 moved as one body. The undoped stacks' and crystalline oxides' values were calculated beforehand in the DFT code, with the same PAW files. A threshold shift is the vacuum step of a blank, which is the same stack with a layer of HfO₂, less this stack's.", "check_against_measurements": "This method missed its check: for six elements, differences between mean shifts were 0.32 V off, where 0.25 was allowed and predicting no change gives 0.44. That supports a large change's direction, and not its size. The other quantities are unchecked. No measured shift was compared for Ge. Measured with Sc alone, in other stacks: −0.05 V for a whole film of its oxide, with fixed charge taken out (Adachi et al., ECS Transactions 11(4), 157, 2007).", "limits": "There is no silicon channel, gate metal or fixed charge, and the layer was put at the interface by hand. The potentials have no explicit long-range electrostatics. PET-MAD's energies favour large dipoles more than r²SCAN's do, so it probably exaggerates differences between layers. The slab's free faces can set its gap. The melt's height is fixed by an assumed volume for each oxide, which the added thickness mostly repeats.", "note": "This is one small glass. Its step scatters from glass to glass by 0.6 to 1.2 V, depending on the layer, so only the mean of many is a prediction. A state's shares are as the DFT code divides it among the atoms, and another division would give other shares.", "zero_of_the_shifts": "The blank only adds HfO₂ to HfO₂, which should shift nothing, yet its vacuum step lies 0.26 ± 0.05 V from that of the stack with no layer, for an unknown cause. So the zero of these shifts is unsure by about that much, and those from the blank were mostly more negative than the measured ones. This layer's mean shift is negative from the blank and positive from the stack with no layer, so the calculation doesn't show which way it moves a threshold.", "threshold_shift_of_all_cells_V": {"mean": -0.05, "standard_error": 0.074, "cells": 128, "mean_from_the_stack_with_no_layer": 0.215}, "r2SCAN": {"vacuum_step_hafnia_less_silica_eV": -0.861, "slab_gap_eV": 4.186, "highest_filled_state_shares": {"O": 0.93, "Si": 0.03, "Hf": 0.01, "Sc": 0.03, "Ge": 0.0}, "lowest_empty_state_shares": {"O": 0.4, "Si": 0.02, "Hf": 0.09, "Sc": 0.38, "Ge": 0.12}, "threshold_shift_V": -0.31, "largest_force_left_eV_per_angstrom": 0.467, "dopants": {"Ge": {"effective_coordination_number": 4.43, "oxygen_bond_angstrom": 1.79, "share_of_its_oxygens_on_Si": 0.12, "share_of_its_oxygens_on_Hf": 0.62}, "Sc": {"effective_coordination_number": 4.58, "oxygen_bond_angstrom": 2.049, "share_of_its_oxygens_on_Si": 0.3, "share_of_its_oxygens_on_Hf": 0.55}}, "Si_O_Si_bridges": 44, "oxygens_on_one_Si": 8, "O_O_bonds": 0}, "structure_from_the_learned_potentials": {"cell_angstrom": [10.5, 10.5, 29.0], "elements": "O O O O O Si Si O O O O O O O Si O O Si O O O Si Si Si Si O O Si O O O Si O Si O O O O O O O Si O O O Si O Si O O Si Si O O Si O Si O O Si Si O O O Si O Si O O Si O Si Hf Hf Hf Hf Hf O O O O Hf O O Hf O Hf Hf Hf O O O O Hf O Hf O O O O O O O O O O O O O O O Hf Hf O Hf O Hf O O O Hf O Hf O O O O Hf O Hf O Hf Hf Hf O O O O O O O O O Hf O O O Sc O O Sc O O Sc Ge O O O Sc Sc O Ge O Sc O", "tags": "111011110011111000011110100010110000011011011000010000010010110001100001212121212122212122111222111222212211211212212212111122111111212212212211111111111111111111111", "positions_angstrom": [[2.803, 10.423, 10.323], [2.251, 7.911, 10.643], [2.232, 4.536, 10.21], [6.349, 4.383, 5.907], [6.427, 8.977, 9.373], [3.254, 7.565, 11.87], [2.053, 4.718, 11.838], [4.785, 7.619, 11.251], [3.03, 7.819, 6.259], [0.044, 4.913, 8.637], [10.237, 10.489, 10.452], [8.249, 3.832, 12.213], [6.639, 8.459, 17.473], [7.105, 6.627, 9.693], [4.003, 0.628, 11.138], [4.617, 9.996, 6.427], [5.6, 1.878, 5.913], [1.66, 4.864, 8.694], [2.139, 3.711, 7.661], [2.73, 6.102, 12.28], [8.739, 10.222, 13.122], [7.379, 2.685, 11.393], [2.477, 9.048, 9.545], [7.954, 4.515, 6.171], [5.95, 8.712, 10.918], [3.749, 8.804, 8.608], [10.024, 2.492, 7.593], [2.183, 3.877, 6.04], [6.725, 3.012, 9.914], [4.959, 3.397, 7.986], [3.124, 8.527, 13.123], [9.483, 4.51, 11.427], [3.728, 3.622, 5.61], [8.817, 10.15, 6.307], [9.662, 0.844, 5.575], [1.021, 2.878, 5.445], [1.15, 9.013, 8.606], [6.11, 2.508, 12.33], [9.141, 6.086, 11.256], [2.187, 6.271, 8.098], [0.464, 4.499, 12.091], [2.765, 4.17, 14.695], [5.723, 0.973, 8.386], [9.376, 8.251, 9.82], [4.337, 1.981, 10.291], [6.803, 7.678, 8.458], [1.872, 5.429, 5.632], [10.202, 9.527, 9.09], [5.679, 7.827, 7.289], [3.541, 0.966, 12.651], [5.149, 3.364, 6.358], [10.038, 2.383, 5.965], [9.385, 9.998, 7.808], [8.171, 4.303, 7.786], [5.798, 0.552, 6.804], [5.33, 10.145, 11.398], [9.48, 3.697, 8.534], [8.848, 3.365, 5.425], [8.208, 1.322, 11.216], [4.233, 8.568, 7.094], [8.318, 7.311, 10.616], [9.378, 3.478, 10.124], [7.244, 10.468, 6.424], [8.555, 5.945, 5.654], [9.135, 7.288, 6.374], [2.881, 3.811, 13.015], [5.445, 2.375, 9.163], [8.223, 7.359, 7.733], [0.26, 7.228, 6.551], [1.817, 6.752, 6.587], [8.934, 8.699, 5.572], [9.501, 0.571, 11.868], [0.984, 1.362, 23.139], [5.2, 4.774, 19.418], [3.579, 3.112, 22.054], [0.03, 8.464, 19.399], [8.827, 6.612, 22.031], [3.788, 3.14, 19.961], [2.463, 4.86, 21.758], [6.074, 4.195, 17.566], [7.708, 4.863, 21.746], [2.466, 3.173, 18.378], [4.95, 3.116, 23.528], [7.392, 10.106, 23.564], [6.244, 1.36, 23.15], [3.969, 9.996, 19.859], [3.58, 6.614, 22.051], [1.846, 10.342, 17.2], [8.825, 10.112, 22.03], [2.136, 3.109, 23.575], [9.119, 8.459, 17.938], [1.081, 4.877, 17.757], [5.496, 8.672, 14.805], [6.244, 4.862, 23.148], [10.194, 3.111, 23.506], [0.989, 4.859, 23.141], [1.495, 8.281, 17.746], [8.079, 10.429, 15.839], [3.935, 5.257, 15.198], [4.989, 1.368, 21.569], [4.99, 8.362, 21.567], [7.393, 6.612, 23.562], [2.135, 6.612, 23.568], [1.066, 10.221, 19.238], [7.709, 8.361, 21.743], [10.236, 1.365, 21.549], [8.898, 4.672, 17.96], [9.063, 3.13, 19.938], [10.237, 8.366, 21.551], [6.307, 3.034, 19.736], [6.456, 10.025, 19.487], [6.246, 8.359, 23.146], [8.068, 6.706, 17.814], [7.392, 3.113, 23.564], [0.988, 8.363, 23.138], [3.811, 6.715, 19.886], [3.578, 10.115, 22.05], [4.948, 10.115, 23.522], [6.341, 6.491, 19.165], [2.134, 10.112, 23.572], [2.481, 6.596, 18.294], [9.058, 6.596, 19.739], [5.157, 1.244, 19.46], [9.124, 10.123, 19.878], [10.195, 6.613, 23.505], [4.948, 6.613, 23.527], [1.085, 3.202, 19.808], [5.228, 8.372, 19.427], [6.282, 6.288, 16.098], [10.158, 4.644, 16.127], [6.362, 1.277, 17.68], [10.302, 4.857, 19.495], [8.826, 3.112, 22.031], [10.419, 1.42, 19.432], [2.461, 1.364, 21.756], [10.237, 4.86, 21.553], [3.525, 10.369, 16.078], [2.464, 8.365, 21.758], [4.987, 4.866, 21.568], [1.084, 6.61, 19.703], [10.192, 10.118, 23.504], [7.708, 1.361, 21.753], [8.977, 1.402, 18.025], [7.903, 10.201, 17.963], [1.175, 1.753, 17.731], [3.65, 4.874, 18.012], [1.33, 4.761, 15.012], [3.845, 9.974, 14.156], [5.828, 3.248, 15.139], [7.353, 8.22, 11.655], [7.114, 9.994, 14.26], [10.472, 1.41, 12.835], [3.256, 2.751, 15.33], [4.874, 1.567, 16.26], [5.453, 4.707, 15.984], [9.073, 6.292, 16.109], [0.635, 10.463, 15.742], [4.172, 7.806, 17.538], [9.822, 1.05, 14.766], [4.685, 2.474, 13.485], [5.474, 0.755, 14.449], [5.445, 7.842, 16.311], [9.509, 2.93, 15.536], [7.699, 2.971, 18.292], [3.782, 1.626, 17.986]]}, "structure_after_r2SCAN": {"cell_angstrom": [10.5, 10.5, 29.0], "elements": "O O O O O Si Si O O O O O O O Si O O Si O O O Si Si Si Si O O Si O O O Si O Si O O O O O O O Si O O O Si O Si O O Si Si O O Si O Si O O Si Si O O O Si O Si O O Si O Si Hf Hf Hf Hf Hf O O O O Hf O O Hf O Hf Hf Hf O O O O Hf O Hf O O O O O O O O O O O O O O O Hf Hf O Hf O Hf O O O Hf O Hf O O O O Hf O Hf O Hf Hf Hf O O O O O O O O O Hf O O O Sc O O Sc O O Sc Ge O O O Sc Sc O Ge O Sc O", "tags": "111011110011111000011110100010110000011011011000010000010010110001100001212121212122212122111222111222212211211212212212111122111111212212212211111111111111111111111", "positions_angstrom": [[2.745, 10.394, 10.322], [2.244, 7.832, 10.59], [2.234, 4.444, 10.159], [6.349, 4.383, 5.907], [6.444, 8.988, 9.361], [3.257, 7.437, 11.796], [2.06, 4.602, 11.781], [4.777, 7.54, 11.147], [3.03, 7.819, 6.259], [0.044, 4.913, 8.637], [10.226, 10.633, 10.297], [8.246, 3.86, 12.205], [6.761, 8.324, 17.082], [7.106, 6.656, 9.715], [3.951, 0.623, 11.097], [4.617, 9.996, 6.427], [5.6, 1.878, 5.913], [1.66, 4.864, 8.694], [2.139, 3.711, 7.661], [2.81, 5.956, 12.173], [9.124, 9.986, 12.878], [7.345, 2.727, 11.414], [2.468, 9.012, 9.541], [7.954, 4.515, 6.171], [5.903, 8.67, 10.872], [3.749, 8.804, 8.608], [10.024, 2.492, 7.593], [2.183, 3.877, 6.04], [6.767, 2.952, 9.877], [4.959, 3.397, 7.986], [3.108, 8.392, 13.044], [9.476, 4.512, 11.402], [3.728, 3.622, 5.61], [8.817, 10.15, 6.307], [9.662, 0.844, 5.575], [1.021, 2.878, 5.445], [1.15, 9.013, 8.606], [5.985, 2.794, 12.249], [9.133, 6.096, 11.25], [2.187, 6.271, 8.098], [0.461, 4.488, 12.022], [2.822, 4.217, 14.521], [5.723, 0.973, 8.386], [9.366, 8.3, 9.87], [4.318, 1.958, 10.254], [6.803, 7.678, 8.458], [1.872, 5.429, 5.632], [10.202, 9.527, 9.09], [5.679, 7.827, 7.289], [3.55, 0.944, 12.624], [5.149, 3.364, 6.358], [10.038, 2.383, 5.965], [9.385, 9.998, 7.808], [8.171, 4.303, 7.786], [5.798, 0.552, 6.804], [5.236, 10.076, 11.369], [9.48, 3.697, 8.534], [8.848, 3.365, 5.425], [8.111, 1.301, 11.418], [4.233, 8.568, 7.094], [8.318, 7.337, 10.647], [9.36, 3.449, 10.117], [7.244, 10.468, 6.424], [8.555, 5.945, 5.654], [9.135, 7.288, 6.374], [2.846, 3.632, 12.896], [5.447, 2.37, 9.156], [8.223, 7.359, 7.733], [0.26, 7.228, 6.551], [1.817, 6.752, 6.587], [8.934, 8.699, 5.572], [9.586, 0.611, 11.76], [1.295, 1.056, 22.7], [5.619, 4.452, 19.069], [3.889, 2.806, 21.615], [0.242, 8.034, 18.958], [9.138, 6.306, 21.592], [4.063, 3.042, 19.467], [2.773, 4.554, 21.319], [6.833, 4.243, 17.288], [8.018, 4.557, 21.307], [2.867, 2.817, 17.7], [5.26, 2.81, 23.088], [7.702, 9.8, 23.125], [6.554, 1.054, 22.711], [4.274, 9.753, 19.42], [3.89, 6.308, 21.612], [2.147, 9.822, 16.775], [9.136, 9.806, 21.591], [2.446, 2.803, 23.136], [9.295, 8.025, 17.525], [1.582, 4.605, 17.313], [5.74, 8.452, 14.366], [6.555, 4.556, 22.708], [10.504, 2.805, 23.067], [1.299, 4.553, 22.702], [1.661, 7.81, 17.259], [8.299, 10.162, 15.449], [4.217, 5.063, 14.731], [5.299, 1.062, 21.13], [5.3, 8.056, 21.128], [7.703, 6.306, 23.123], [2.445, 6.306, 23.129], [1.355, 9.749, 18.797], [8.019, 8.055, 21.304], [10.547, 1.059, 21.11], [9.426, 4.41, 17.577], [9.425, 2.793, 19.505], [10.547, 8.06, 21.112], [6.679, 2.729, 19.327], [6.797, 9.712, 19.152], [6.556, 8.053, 22.707], [8.229, 6.212, 17.442], [7.703, 2.807, 23.125], [1.298, 8.057, 22.699], [4.095, 6.376, 19.431], [3.888, 9.809, 21.611], [5.259, 9.809, 23.083], [6.619, 6.318, 18.868], [2.444, 9.806, 23.132], [2.79, 6.269, 17.833], [9.366, 6.236, 19.366], [5.597, 0.926, 19.096], [9.437, 9.781, 19.444], [10.506, 6.307, 23.066], [5.259, 6.307, 23.088], [1.448, 2.847, 19.215], [5.501, 8.098, 18.986], [6.401, 6.084, 15.768], [10.378, 4.483, 15.704], [6.892, 0.982, 17.387], [10.775, 4.523, 19.094], [9.136, 2.806, 21.592], [10.844, 1.048, 18.989], [2.771, 1.058, 21.317], [10.547, 4.554, 21.114], [3.889, 10.114, 15.766], [2.774, 8.059, 21.318], [5.297, 4.56, 21.129], [1.419, 6.282, 19.298], [10.503, 9.812, 23.065], [8.018, 1.055, 21.314], [9.452, 1.031, 17.558], [8.265, 9.839, 17.609], [1.718, 1.23, 17.375], [4.304, 4.616, 17.366], [1.486, 5.065, 14.655], [4.133, 9.802, 13.838], [5.776, 2.938, 15.239], [7.31, 8.25, 11.677], [7.391, 9.713, 13.818], [10.54, 1.492, 12.685], [3.013, 2.882, 15.444], [5.514, 1.067, 15.987], [5.514, 4.534, 15.946], [9.085, 5.927, 15.638], [0.932, 10.096, 15.359], [4.341, 7.586, 17.095], [10.062, 0.788, 14.578], [4.686, 2.433, 13.48], [5.801, 0.576, 14.02], [5.644, 7.655, 15.89], [9.803, 2.709, 15.271], [8.17, 2.676, 17.886], [4.396, 1.472, 17.566]]}, "run_times": ["melt and quench of 2 cells with the learned potential PET-MAD, 64 runs (165 atoms): 1,991 to 5,880 s each on 4 vCPUs (AMD EPYC, Intel Xeon).", "r²SCAN relaxation, 128 runs (165 atoms): 129 to 1,307 s each on 16 vCPUs (AMD EPYC, Intel Xeon).", "HSE06 single point, 4 runs (165 atoms): 437 to 1,139 s each on 16 vCPUs (AMD EPYC, Intel Xeon)."]}